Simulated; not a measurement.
{"series": "Guests as interstitials at the coincidence interface of Si-terminated NiSi2(111) with N-terminated TiN(111)", "what_changes": "the guest", "about": "These values are gathered from the members' own records, and the series may have further members that aren't given here. A pair of members is compared in the methods that have both. The methods disagree on it if two put it in opposite orders, each by more than any stated margin, and it's otherwise too close to tell if one is within that margin. Signs are counted likewise. A percentage is null where the mean size is within the margin. Agreement between methods doesn't show that they're right.", "quantities": [{"quantity": "segregation energy, in eV: the guest's lowest form at the interface less its lowest in the bulk, so negative where it's bound", "methods_and_checks": ["r²SCAN relaxations, from a learned potential's search, with the other methods as single points on those structures, scaled to their own lattices. They're at 0 K, with one guest in a small periodic cell. A guest is kept to its named sort of site, in the bulk too, though it may prefer another. In our tests on 6 cases at interfaces, twice the area moved the lowest segregation energy by 0.04 eV on average (8% of the mean size, and at most 0.11 eV), and the change in the work of separation by 0.07 eV on average (8% of the mean size, and at most 0.18 eV). Harder searches on other potentials found a form over 0.05 eV lower, in the bulk or at the interface, in none of 20 random cases, and on the faces in 4 of 20. None of those tests had a compound wire or SiO2. An added guest in a conducting compound has many forms. Too few measurements could be compared to pass or fail our segregation energies at interfaces. Against the only one, a loosely measured enthalpy at Al's interface with Al₂O₃, r²SCAN bound the guest too weakly, by 57% of the measured size."], "members": [{"member": "H as an interstitial", "r²SCAN": -1.77, "PBEsol": -1.64, "RPBE": -1.62}, {"member": "B as an interstitial", "r²SCAN": -3.76, "PBEsol": -3.88, "RPBE": -3.19}, {"member": "C as an interstitial", "r²SCAN": -2.31, "PBEsol": -2.42, "RPBE": -2.14}, {"member": "N as an interstitial", "r²SCAN": -1.91, "PBEsol": -1.93, "RPBE": -1.86}, {"member": "O as an interstitial", "r²SCAN": -1.76, "PBEsol": -1.84, "RPBE": -1.65}, {"member": "F as an interstitial", "r²SCAN": -2.28, "PBEsol": -2.03, "RPBE": -2.13}], "agreement": {"margin": 0.05, "all methods": {"on_each_member's_sign": {"agree": 6, "disagree": 0}, "on_each_pair's_order": {"agree": 13, "disagree": 0, "too_close_to_tell": 2}}, "PBEsol against r²SCAN": {"on_each_member's_sign": {"agree": 6, "disagree": 0}, "on_each_pair's_order": {"agree": 13, "disagree": 0, "too_close_to_tell": 2}, "mean_difference": 0.00833, "mean_absolute_difference_as_percent_of_the_mean_size": 5.1, "mean_absolute_difference_in_changes_between_members_as_percent_of_their_mean_size": 21.9}, "RPBE against r²SCAN": {"on_each_member's_sign": {"agree": 6, "disagree": 0}, "on_each_pair's_order": {"agree": 13, "disagree": 0, "too_close_to_tell": 2}, "mean_difference": 0.2, "mean_absolute_difference_as_percent_of_the_mean_size": 8.7, "mean_absolute_difference_in_changes_between_members_as_percent_of_their_mean_size": 23.2}}}, {"quantity": "change in the ideal work of separation, in eV for each guest, when the interface is parted into two free faces, with the guest on the face of the wire", "methods_and_checks": ["r²SCAN relaxations, from a learned potential's search, with the other methods as single points on those structures, scaled to their own lattices. They're at 0 K, with one guest in a small periodic cell. A guest is kept to its named sort of site, in the bulk too, though it may prefer another. In our tests on 6 cases at interfaces, twice the area moved the lowest segregation energy by 0.04 eV on average (8% of the mean size, and at most 0.11 eV), and the change in the work of separation by 0.07 eV on average (8% of the mean size, and at most 0.18 eV). Harder searches on other potentials found a form over 0.05 eV lower, in the bulk or at the interface, in none of 20 random cases, and on the faces in 4 of 20. None of those tests had a compound wire or SiO2. An added guest in a conducting compound has many forms. This sort missed its lab check, of the sign of a guest's effect on adhesion. With the guest in the lowest form that counted on either face, r²SCAN (in some cases r²SCAN+rVV10) had the right sign in 12 of 13 cases where it lowers a measured adhesion, and in 6 of 11 where it raises one (3 of 11 before we found values on oxides' faces unsound, and stopped counting them). With the guest kept on the wire's face those were 9 of 13 and 9 of 11. Most of the measurements are loose, and a bare face can be far more reactive than a real one."], "members": [{"member": "H as an interstitial", "note": "The clean NiSi2 parts more easily within itself, so this isn't where the joint would break, and its own atoms may also gain by staying on the other face. So its faces are metastable, and the value of a guest that disturbs them is unsure by up to about 1.0 eV.", "r²SCAN": -0.85, "PBEsol": -0.54, "RPBE": -0.71}, {"member": "B as an interstitial", "note": "The clean NiSi2 parts more easily within itself, so this isn't where the joint would break, and its own atoms may also gain by staying on the other face. So its faces are metastable, and the value of a guest that disturbs them is unsure by up to about 1.0 eV.", "r²SCAN": 0.59, "PBEsol": 0.92, "RPBE": 0.57}, {"member": "C as an interstitial", "note": "The clean NiSi2 parts more easily within itself, so this isn't where the joint would break, and its own atoms may also gain by staying on the other face. So its faces are metastable, and the value of a guest that disturbs them is unsure by up to about 1.0 eV.", "r²SCAN": -0.31, "PBEsol": -0.06, "RPBE": -0.28}, {"member": "N as an interstitial", "note": "Relaxed again without the guest, the host of the form on the NiSi2 ends in another form, 0.17 eV below the clean parted cell in r²SCAN. The guest's energies there count from that host. If it takes that form only once the guest has gone, they're too high by as much. The clean NiSi2 parts more easily within itself, so this isn't where the joint would break, and its own atoms may also gain by staying on the other face. So its faces are metastable, and the value of a guest that disturbs them is unsure by up to about 1.0 eV.", "r²SCAN": -0.55, "PBEsol": -0.39, "RPBE": -0.34}, {"member": "O as an interstitial", "note": "Relaxed again without the guest, the host of the form on the NiSi2 ends in another form, 0.21 eV below the clean parted cell in r²SCAN. The guest's energies there count from that host. If it takes that form only once the guest has gone, they're too high by as much. Relaxed again without the guest, the host of the form on the TiN ends in another form, 0.19 eV below the clean parted cell in r²SCAN. The guest's energies there count from that host. If it takes that form only once the guest has gone, they're too high by as much. The clean NiSi2 parts more easily within itself, so this isn't where the joint would break, and its own atoms may also gain by staying on the other face. So its faces are metastable, and the value of a guest that disturbs them is unsure by up to about 1.0 eV.", "r²SCAN": -1.19, "PBEsol": -0.98, "RPBE": -1.13}, {"member": "F as an interstitial", "note": "The clean NiSi2 parts more easily within itself, so this isn't where the joint would break, and its own atoms may also gain by staying on the other face. So its faces are metastable, and the value of a guest that disturbs them is unsure by up to about 1.0 eV.", "r²SCAN": -2.24, "PBEsol": -2.02, "RPBE": -2.13}], "agreement": {"margin": 0.05, "all methods": {"on_each_member's_sign": {"agree": 6, "disagree": 0}, "on_each_pair's_order": {"agree": 15, "disagree": 0}}, "PBEsol against r²SCAN": {"on_each_member's_sign": {"agree": 6, "disagree": 0}, "on_each_pair's_order": {"agree": 15, "disagree": 0}, "mean_difference": 0.247, "mean_absolute_difference_as_percent_of_the_mean_size": 25.8, "mean_absolute_difference_in_changes_between_members_as_percent_of_their_mean_size": 6.9}, "RPBE against r²SCAN": {"on_each_member's_sign": {"agree": 6, "disagree": 0}, "on_each_pair's_order": {"agree": 15, "disagree": 0}, "mean_difference": 0.0883, "mean_absolute_difference_as_percent_of_the_mean_size": 9.9, "mean_absolute_difference_in_changes_between_members_as_percent_of_their_mean_size": 9.0}}}, {"quantity": "change in the ideal work of separation, in eV for each guest, when the interface is parted into two free faces, with the guest on the face of the other material", "methods_and_checks": ["r²SCAN relaxations, from a learned potential's search, with the other methods as single points on those structures, scaled to their own lattices. They're at 0 K, with one guest in a small periodic cell. A guest is kept to its named sort of site, in the bulk too, though it may prefer another. In our tests on 6 cases at interfaces, twice the area moved the lowest segregation energy by 0.04 eV on average (8% of the mean size, and at most 0.11 eV), and the change in the work of separation by 0.07 eV on average (8% of the mean size, and at most 0.18 eV). Harder searches on other potentials found a form over 0.05 eV lower, in the bulk or at the interface, in none of 20 random cases, and on the faces in 4 of 20. None of those tests had a compound wire or SiO2. An added guest in a conducting compound has many forms. This sort missed its lab check, of the sign of a guest's effect on adhesion. With the guest in the lowest form that counted on either face, r²SCAN (in some cases r²SCAN+rVV10) had the right sign in 12 of 13 cases where it lowers a measured adhesion, and in 6 of 11 where it raises one (3 of 11 before we found values on oxides' faces unsound, and stopped counting them). With the guest kept on the wire's face those were 9 of 13 and 9 of 11. Most of the measurements are loose, and a bare face can be far more reactive than a real one."], "members": [{"member": "H as an interstitial", "note": "The clean NiSi2 parts more easily within itself, so this isn't where the joint would break, and its own atoms may also gain by staying on the other face. So its faces are metastable, and the value of a guest that disturbs them is unsure by up to about 1.0 eV.", "r²SCAN": -1.45, "PBEsol": -1.37, "RPBE": -1.27}, {"member": "B as an interstitial", "note": "The clean NiSi2 parts more easily within itself, so this isn't where the joint would break, and its own atoms may also gain by staying on the other face. So its faces are metastable, and the value of a guest that disturbs them is unsure by up to about 1.0 eV.", "r²SCAN": -2.45, "PBEsol": -2.57, "RPBE": -2.19}, {"member": "C as an interstitial", "note": "The clean NiSi2 parts more easily within itself, so this isn't where the joint would break, and its own atoms may also gain by staying on the other face. So its faces are metastable, and the value of a guest that disturbs them is unsure by up to about 1.0 eV.", "r²SCAN": -1.04, "PBEsol": -1.62, "RPBE": -0.91}, {"member": "N as an interstitial", "note": "Relaxed again without the guest, the host of the form on the NiSi2 ends in another form, 0.17 eV below the clean parted cell in r²SCAN. The guest's energies there count from that host. If it takes that form only once the guest has gone, they're too high by as much. The clean NiSi2 parts more easily within itself, so this isn't where the joint would break, and its own atoms may also gain by staying on the other face. So its faces are metastable, and the value of a guest that disturbs them is unsure by up to about 1.0 eV.", "r²SCAN": 0.75, "PBEsol": 0.43, "RPBE": 0.2}, {"member": "O as an interstitial", "note": "Relaxed again without the guest, the host of the form on the NiSi2 ends in another form, 0.21 eV below the clean parted cell in r²SCAN. The guest's energies there count from that host. If it takes that form only once the guest has gone, they're too high by as much. Relaxed again without the guest, the host of the form on the TiN ends in another form, 0.19 eV below the clean parted cell in r²SCAN. The guest's energies there count from that host. If it takes that form only once the guest has gone, they're too high by as much. The clean NiSi2 parts more easily within itself, so this isn't where the joint would break, and its own atoms may also gain by staying on the other face. So its faces are metastable, and the value of a guest that disturbs them is unsure by up to about 1.0 eV.", "r²SCAN": 2.33, "PBEsol": 2.68, "RPBE": 1.65}, {"member": "F as an interstitial", "note": "The clean NiSi2 parts more easily within itself, so this isn't where the joint would break, and its own atoms may also gain by staying on the other face. So its faces are metastable, and the value of a guest that disturbs them is unsure by up to about 1.0 eV.", "r²SCAN": -1.53, "PBEsol": -0.79, "RPBE": -1.48}], "agreement": {"margin": 0.05, "all methods": {"on_each_member's_sign": {"agree": 6, "disagree": 0}, "on_each_pair's_order": {"agree": 12, "disagree": 3}}, "PBEsol against r²SCAN": {"on_each_member's_sign": {"agree": 6, "disagree": 0}, "on_each_pair's_order": {"agree": 12, "disagree": 3}, "mean_difference": 0.025, "mean_absolute_difference_as_percent_of_the_mean_size": 22.9, "mean_absolute_difference_in_changes_between_members_as_percent_of_their_mean_size": 28.3}, "RPBE against r²SCAN": {"on_each_member's_sign": {"agree": 6, "disagree": 0}, "on_each_pair's_order": {"agree": 15, "disagree": 0}, "mean_difference": -0.102, "mean_absolute_difference_as_percent_of_the_mean_size": 19.4, "mean_absolute_difference_in_changes_between_members_as_percent_of_their_mean_size": 22.4}}}]}